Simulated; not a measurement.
{"formula": "ScMgIrSn", "space_group": "F-43m", "property": "band gap", "method": {"name": "HSE06, without phonons or spin–orbit coupling, but for the values that name the coupling", "program": "dft", "known_error": "In our tests on nine compounds of Pd, Pt or Ir without moments, none an oxide, fluoride or chloride, HSE06 missed the measured gap by 0.3 eV on average, either way."}, "notes": ["In our tests on eight semiconductors of Ru or Ir, HSE06's gaps were 0.3 eV wider than measured on average, and r²SCAN's were the nearer in six.", "HSE06's band edges were sought on its k-mesh, at points where the ground state's bands lie at or near their edges, and where its own levels pointed to a narrower gap. So a place that symmetry doesn't fix is usually taken from those bands, and is only rough.", "The change that spin–orbit coupling makes to the gap is from HSE06 made self-consistent with it.", "Coordinates of k are in the reciprocal axes of the conventional cell."], "structure": {"cell": {"a": 6.562}, "sites": [["Sc", "4a", 0, 0, 0], ["Mg", "4c", 0.25, 0.25, 0.25], ["Ir", "4d", 0.75, 0.75, 0.75], ["Sn", "4b", 0.5, 0.5, 0.5]], "relaxed_in": "r²SCAN", "starting_structure": "a calculated one from the Open Quantum Materials Database"}, "values": {"band_gap_eV": 1.05, "gap_type": "indirect", "valence_top_at": "near k = (0.29, 0.29, 0)", "conduction_bottom_at": "L", "least_direct_gap_eV": 1.45, "least_direct_gap_at": "L", "band_gap_with_spin_orbit_eV": 1.07, "least_direct_gap_with_spin_orbit_eV": 1.4}, "ground_state": {"method": "r²SCAN", "program": "dft", "energy_above_hull_meV_per_atom": 102, "band_gap_eV": 0.84, "band_gap_with_spin_orbit_eV": 0.85, "magnetic_order": "none"}, "run_times": {"this_property": ["HSE06 single point with band energies, 3 runs (4 atoms, bands at 1 k-point): from 8 s to 10 s (both of those: 6×6×6 k-mesh) on 16 vCPUs (AMD EPYC), summing to 26 s.", "HSE06+SOC single point with band energies (4 atoms, 4×4×4 k-mesh, bands at 1 k-point): 21 s on 16 vCPUs (AMD EPYC).", "Together these used 13 vCPU-minutes."]}}